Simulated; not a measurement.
{"formula": "Cu4ZnFeGe2S8", "space_group": "Amm2", "property": "electronic permittivity and Born charges", "method": {"name": "HSE06 perturbation theory, with the ions held, on the structure from r²SCAN, in its magnetic order and averaged over that order's domains", "program": "dft", "known_error": "In our tests of HSE06 on 15 magnetic insulators, beside four in which it gave no value or didn't finish, the electronic permittivity was typically 6% from the measured one, and no crystal's mean error was much over 10%, except in two compounds of Eu, whose values were 20 and 51% too high."}, "notes": ["The indices and the reflectance, at normal incidence, hold well below the gap and above the vibrations, and the polarisability is by Clausius and Mossotti's relation. A single permittivity is a mean over directions, and the single index and the reflectance follow from the mean electronic permittivity. The principal indices are listed lowest first, and the birefringence is their spread.", "Tensors have x along a and y in the plane of a and b, and a Born tensor is that of the atom at its site's listed position, with a row for each direction of the field. An element's sites are numbered in the structure's order.", "The structure's stability wasn't tested in HSE06.", "The remaining notes are on the crystal's structure and ground state.", "r²SCAN can choose the wrong magnetic order, or give one to a crystal that really has none."], "caution": "Some of these results are doubtful; see the notes after them.", "structure": {"cell": {"a": 7.487, "b": 7.488, "c": 10.534}, "sites": [["Cu", "8f", 0.2512, 0.2492, 0], ["Zn", "2a", 0, 0, 0.2499], ["Fe", "2b", 0.5, 0, 0.7504], ["Ge", "2a", 0, 0, 0.7513], ["Ge", "2b", 0.5, 0, 0.2488], ["S", "4c", 0.2459, 0, 0.8761], ["S", "4c", 0.258, 0, 0.3769], ["S", "4d", 0, 0.2422, 0.6224], ["S", "4e", 0.5, 0.2457, 0.1248]], "relaxed_in": "r²SCAN", "starting_structure": "a calculated one from the Materials Project"}, "values": {"electronic_permittivity": 6.94, "refractive_index": 2.63, "principal_refractive_indices": [2.608, 2.609, 2.685], "birefringence": 0.077, "reflectance_below_the_gap": 0.202, "electronic_polarisability_Å3_per_formula_unit": 46.8, "electronic_permittivity_tensor": [[6.81, 0, 0], [0, 6.8, 0], [0, 0, 7.21]], "born_charges_e": [{"site": "Cu", "mean": 0.68, "tensor": [[0.69, -0.12, -0.01], [0.12, 0.69, -0.03], [-0.01, -0.02, 0.66]]}, {"site": "Zn", "mean": 2.15, "tensor": [[2.41, 0, 0], [0, 2.42, 0], [0, 0, 1.64]]}, {"site": "Fe", "mean": 1.73, "tensor": [[1.76, 0, 0], [0, 1.77, 0], [0, 0, 1.68]]}, {"site": "Ge1", "mean": 2.87, "tensor": [[2.97, 0, 0], [0, 2.82, 0], [0, 0, 2.81]]}, {"site": "Ge2", "mean": 2.9, "tensor": [[2.87, 0, 0], [0, 3.04, 0], [0, 0, 2.79]]}, {"site": "S1", "mean": -1.46, "tensor": [[-2.05, 0, -0.03], [0, -0.88, 0], [-0.29, 0, -1.44]]}, {"site": "S2", "mean": -1.63, "tensor": [[-2.3, 0, 0.02], [0, -1.14, 0], [0.2, 0, -1.45]]}, {"site": "S3", "mean": -1.62, "tensor": [[-1.1, 0, 0], [0, -2.28, 0.01], [0, 0.22, -1.47]]}, {"site": "S4", "mean": -1.48, "tensor": [[-0.93, 0, 0], [0, -2.09, 0.04], [0, 0.27, -1.42]]}]}, "ground_state": {"method": "r²SCAN", "program": "dft", "energy_above_hull_meV_per_atom": 2, "magnetic_order": "antiferromagnetic"}, "notes_on_the_results": {"notes": ["Where the gap without exact exchange is narrow or closed, as it is here, HSE06's electronic permittivity can be far off.", "The remaining notes are on the crystal's structure and ground state.", "Without a U, the gap in r²SCAN of a compound with moments on an open d shell can be several times too narrow."]}, "run_times": {"this_property": ["HSE06 single point (32 atoms, 18 k-points, spin-polarised): 3.8 min on 16 vCPUs (Intel Xeon).", "HSE06 DFPT permittivity and Born charges with their ground state (32 atoms, 18 k-points, further k-points of its own for the field's response, spin-polarised): 2.7 h on 32 vCPUs (Intel Xeon).", "Together these used 86 vCPU-hours."]}}